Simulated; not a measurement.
{"formula": "KTlHgF6", "space_group": "P312", "property": "effective masses", "method": {"name": "r²SCAN without spin–orbit coupling or phonons, as the bare bands' conductivity masses, averaged over each edge's carriers at 300 K", "program": "The DFT code and BoltzTraP2 26.3.1", "known_error": "We have no test on bands as narrow as its holes', whose masses depend strongly on the functional, and whose real carriers often hop as small polarons, while in our tests the electrons' masses of 12 semiconductors were 8% off HSE06's."}, "notes": ["A carrier's mass is the harmonic mean over directions.", "The distance to the next band is the least at one k-point, among the states within 0.1 eV of the edge.", "Spin–orbit coupling on its heavy atoms can change the masses markedly.", "Coordinates of k are in the reciprocal axes of the conventional cell.", "The remaining notes are on the crystal's structure and ground state.", "The gap of a halide in r²SCAN is typically 25 to 35% too narrow, by our tests.", "With spin–orbit coupling a gap in r²SCAN is usually too narrow, so it needn't be nearer the real one than the gap without."], "values": {"electron_mass_mₑ": 0.71, "electron_masses_by_direction_mₑ": {"in the ab plane": 0.63, "along c": 0.94}, "electron_density_of_states_mass_mₑ": 0.71, "effective_density_of_conduction_states_at_300_K_per_cm3": 1.5e+19, "conduction_bottom_at": "Γ", "distance_to_the_next_conduction_band_eV": 2.9, "hole_mass_mₑ": 15, "hole_masses_by_direction_mₑ": {"in the ab plane": 12, "along c": 31}, "hole_density_of_states_mass_mₑ": 14, "effective_density_of_valence_states_at_300_K_per_cm3": 1.3e+21, "valence_top_at": "near k = (0.33, 0.33, 0.14)", "distance_to_the_next_valence_band_eV": 0.0}, "structure": {"cell": {"a": 6.047, "c": 5.299}, "sites": [["K", "1a", 0, 0, 0], ["Tl", "1d", "1/3", "2/3", 0.5], ["Hg", "1f", "2/3", "1/3", 0.5], ["F", "6l", 0.0167, 0.3723, 0.7168]], "relaxed_in": "r²SCAN", "starting_structure": "a calculated one from the Alexandria database"}, "ground_state": {"method": "r²SCAN", "program": "dft", "energy_above_hull_meV_per_atom": 54, "magnetic_order": "none"}, "run_times": {"this_property": ["r²SCAN single point with band energies, 3 runs (9 atoms, 80 k-points): from 6 s (bands at 48 k-points) to 18 s (bands at 131 k-points) on 4 vCPUs (AMD EPYC), summing to 31 s.", "r²SCAN single point with band energies, 2 runs (9 atoms, 80 k-points, bands at 320 k-points): 13 to 17 s each on 16 vCPUs (Intel Xeon).", "BoltzTraP2, band interpolation and Boltzmann transport (9 atoms, 3 bands, 191 irreducible k-points): 4 s on 4 vCPUs (Intel Xeon).", "Together these used 10 vCPU-minutes."]}}